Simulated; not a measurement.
{"formula": "FeSbO4", "space_group": "I-4m2", "property": "relaxed structure and formation energy", "method": {"name": "r²SCAN+U (U = 2.5 eV on Fe)", "program": "dft", "known_error": "On oxides and halides with a U in our tests, it missed measured formation enthalpies by 0.03 eV per atom and volumes by 1% on average. Its competing phases and elements may have used any of our builds. Put on one zero, their energies agreed within 0.13 meV per atom in nine of ten, but about one magnetic run in fifty ended in another state."}, "notes": ["A learned potential took the relaxation's first steps, and DFT finished it. No distortion of lower symmetry was looked for, except any that an order of spins or orbitals brings, so the crystal may be unstable against one.", "The values with spin–orbit coupling rest on a further run, with no atom moved and the spins started along c. All the others leave it out.", "The hull is built from a list of measured and predicted phases of these elements, in the same method. Most of those were relaxed by a learned potential and then loosely by DFT, which in a few left the potential's cell as it was.", "The energies of the metals with a U, and of O₂, F₂ and Cl₂, each have a shift that is fitted to measured formation enthalpies.", "A label such as O1 counts that element's sites, in the structure's order.", "The formation energy is relative to Fe's fitted energy, rhombohedral Sb and O₂'s fitted energy.", "The relaxed crystal is itself among the listed phases, one from the Materials Project.", "Its gap is called direct or indirect in the zone of the magnetic cell, which is twice as large as the crystal's primitive cell and folds its bands.", "In our tests on oxides, the gap in r²SCAN with a U missed measured ones by 0.5 eV on average, and was about as often too wide as too narrow.", "r²SCAN+U can choose the wrong magnetic order, or give one to a crystal that really has none."], "structure": {"cell": {"a": 3.884, "c": 9.873}, "sites": [["Fe", "2a", 0, 0, 0], ["Sb", "2c", 0, 0.5, 0.25], ["O", "4e", 0, 0, 0.2108], ["O", "4f", 0, 0.5, 0.0517]], "relaxed_in": "r²SCAN+U (U = 2.5 eV on Fe)", "before_relaxation": {"source": "a calculated one from the Alexandria database", "space_group": "I-4m2", "cell": {"a": 3.942, "c": 10.003}, "sites": [["Fe", "2a", 0, 0, 0], ["Sb", "2c", 0, 0.5, 0.25], ["O", "4e", 0, 0, 0.2081], ["O", "4f", 0, 0.5, 0.0523]]}}, "values": {"formation_energy_eV_per_atom": -1.646, "energy_above_hull_meV_per_atom": 48, "band_gap_eV": 3.05, "gap_is_direct": true, "least_direct_gap_eV": 3.05, "density_g_per_cm3": 5.39, "volume_Å3_per_atom": 12.41, "magnetic_order": "antiferromagnetic", "kind_of_order_is_decided_in_this_method": true, "net_moment_μB_per_formula_unit": 0.0, "formation_energy_with_spin_orbit_eV_per_atom": -1.639, "band_gap_with_spin_orbit_eV": 3.05, "dimensions_of_bonding": 3, "is_polar": false, "nearest_neighbours_Å": {"Sb–O": 1.96, "Fe–O": 2.01}, "neighbours": {"Fe": "6 O (4 at 2.01 and 2 at 2.08 Å)", "Sb": "6 O (2 at 1.96 and 4 at 1.98 Å) [SbO₆ octahedron, angles 79 to 101°]", "O1": "2 Sb at 1.98 Å and 1 Fe at 2.08 Å", "O2": "1 Sb at 1.96 Å and 2 Fe at 2.01 Å"}, "shortest_distances_of_other_pairs_Å": {"Fe–Sb": 3.14, "Fe–Fe": 3.88, "Sb–Sb": 3.88}, "lowest_mixture_of_other_formulas": [{"formula": "FeSb2O6", "space_group": "P4_2/mnm", "share_of_atoms": 0.75, "formation_energy_eV_per_atom": -1.679, "structure_is_from": "the Materials Project"}, {"formula": "Fe2O3", "space_group": "R-3c", "share_of_atoms": 0.208, "formation_energy_eV_per_atom": -1.703, "structure_is_from": "the Materials Project"}, {"formula": "O2", "share_of_atoms": 0.042}], "energy_above_that_mixture_meV_per_atom": -32}, "measured": ["Measured on FeSbO4 (rutile, P42/mnm): density 6 g/cm³ (powder)."], "notes_on_the_results": {"notes": ["Through its 6 O, Fe shares edges with 4 Sb, and corners with 4 Fe (Fe–O–Fe 151°). Through its 6 O, Sb shares edges with 4 Fe, and corners with 4 Sb (Sb–O–Sb 157°).", "The crystal lies 48 meV per atom above another structure of this formula, one from the Materials Project in space group I4_1md. That structure has a formation energy of −1.694 eV per atom and 11.1 Å³ per atom, and is listed with 12 atoms in its primitive cell. On its own mesh of k-points, that structure's gap is 1.9 eV in r²SCAN+U (a full calculation may find another magnetic order, and a gap that differs by about 1 eV).", "Occupations of the d shells' natural orbitals, out of 1 for each spin, with U = 2.5 eV on Fe: Fe, majority 1.00 × 2, 0.99 × 3 and minority 0.25, 0.23, 0.10 × 3."]}, "run_times": {"relaxation_and_ground_state": ["The learned potential PET-OMat, first guess at the structure, which DFT may not use (6 atoms): 8 s on 4 vCPUs (AMD EPYC).", "r²SCAN+U single point, 9 runs: from 5 s (6 atoms, 75 k-points, light settings) to 15 s (6 atoms, 512 k-points, spin-polarised) on 4 vCPUs (AMD EPYC), summing to 72 s.", "r²SCAN+U single point (12 atoms, 300 k-points, spin-polarised): 7 s on 16 vCPUs (AMD EPYC).", "r²SCAN+U relaxation (6 atoms, 128 k-points, spin-polarised, 6 steps): 16 s on 4 vCPUs (AMD EPYC).", "r²SCAN+U relaxation (12 atoms, 72 k-points, spin-polarised, 6 steps): 10 s on 16 vCPUs (AMD EPYC).", "r²SCAN+U single point with band energies, 2 runs (12 atoms, 300 k-points, spin-polarised): 12 s (bands at 18 k-points) and 17 s (bands at 84 k-points) on 16 vCPUs (AMD EPYC).", "r²SCAN+U single point with band energies (12 atoms, 36 k-points, bands at 10 k-points, spin-polarised): 14 s on 4 vCPUs (AMD EPYC).", "r²SCAN+U+SOC single point with band energies (12 atoms, 36 k-points, bands at 10 k-points): 22 s on 4 vCPUs (AMD EPYC).", "Together these used 21 vCPU-minutes."]}}